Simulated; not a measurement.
{"formula": "Y4CuAg", "space_group": "P4/mmm", "property": "plasma frequency and Fermi velocity", "method": {"name": "r²SCAN", "program": "The DFT code and BoltzTraP2 26.3.1", "known_error": "In our tests on 28 metals, its plasma frequencies missed the measured ones by 13% in the median and were mostly too high, most of all in the magnets Fe and FeSn, at 1.7 and 2.6 times the measured."}, "notes": ["BoltzTraP2 interpolated the bands from 840 irreducible k-points. The sums over the Fermi surface are at 300 K, without spin–orbit coupling. The plasma frequency is Drude's, unscreened. All electrons are taken to have one mean free path λ, which isn't calculated. Correlations that make electrons heavier are left out.", "These are the figures of the magnetic order that is given, and can change much with that order.", "The remaining notes are on the crystal's structure and ground state.", "r²SCAN can give a metal moments that are too large, or that the real one lacks, and can choose the wrong order."], "structure": {"cell": {"a": 3.555, "c": 12.416}, "sites": [["Y", "2g", 0, 0, 0.35], ["Y", "2h", 0.5, 0.5, 0.1353], ["Cu", "1a", 0, 0, 0], ["Ag", "1d", 0.5, 0.5, 0.5]], "relaxed_in": "r²SCAN", "starting_structure": "a calculated one from the Alexandria database"}, "values": {"plasma_frequency_eV": 2.71, "rms_fermi_velocity_1e5_m_per_s": 3.13, "resistivity_times_mean_free_path_1e-16_ohm_m2": 24.6, "lowest_plasma_frequency_eV": 1.58, "highest_plasma_frequency_eV": 3.12, "resistivity_times_mean_free_path_along_best_axis_1e-16_ohm_m2": 19.6, "resistivity_times_mean_free_path_along_worst_axis_1e-16_ohm_m2": 49.5}, "ground_state": {"method": "r²SCAN", "program": "dft", "energy_above_hull_meV_per_atom": 46, "magnetic_order": "antiferromagnetic"}, "notes_on_the_results": {"notes": ["The plasma frequency is 3.12 eV in the ab plane and 1.58 along c, with a root mean square of 2.71. On their own k-mesh, these sums have 0.75 states per eV and atom at the Fermi level.", "The resistivity times λ is 19.6 × 10⁻¹⁶ Ω m² in the ab plane and 49.5 along c, with a harmonic mean of 24.6."]}, "run_times": {"this_property": ["r²SCAN single point with band energies, 7 runs (6 atoms, 588 k-points, spin-polarised): from 17 s (bands at 60 k-points) to 40 s (bands at 320 k-points) on 16 vCPUs (AMD EPYC), summing to 3.1 min.", "BoltzTraP2, band interpolation and Boltzmann transport, 4 runs (6 atoms, 12 bands): from 5 s (60 irreducible k-points) to 10 s (840 irreducible k-points) on 4 vCPUs (AMD EPYC), summing to 27 s.", "Together these used 52 vCPU-minutes."]}}